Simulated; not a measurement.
{"formula": "AgPt2F11", "space_group": "I4/mcm", "property": "band gap", "method": {"name": "HSE06, without phonons or spin–orbit coupling", "program": "dft", "known_error": "In our one test on a magnet of a 4d or 5d metal HSE06's gap was about 2 eV wider than the measured one, and in 44 magnetic insulators of 3d metals it missed by 0.7 eV on average."}, "notes": ["HSE06 with spin–orbit coupling isn't set up here for magnets.", "Spin–orbit coupling, which is left out, may change this gap.", "Coordinates of k are in the reciprocal axes of the conventional cell.", "The remaining notes are on the crystal's structure and ground state.", "Without a U, r²SCAN can turn an insulating oxide or halide with moments into a metal.", "The magnetic orders were compared without spin–orbit coupling, which is strong on Pt, and can change which is lowest.", "r²SCAN can give a metal moments that are too large, or that the real one lacks, and can choose the wrong order."], "structure": {"cell": {"a": 8.946, "c": 10.196}, "sites": [["Ag", "4a", 0, 0, 0.25], ["Pt", "8h", 0.1603, 0.6603, 0], ["F", "4d", 0, 0.5, 0], ["F", "8h", 0.3069, 0.8069, 0], ["F", "32m", 0.0566, 0.232, 0.3678]], "relaxed_in": "r²SCAN", "starting_structure": "a calculated one from the Alexandria database"}, "values": {"band_gap_eV": 0.75, "gap_type": "direct", "valence_top_at": "zone-boundary point k = (0.5, 0.5, 0)", "conduction_bottom_at": "zone-boundary point k = (0.5, 0.5, 0)", "least_direct_gap_eV": 0.75, "band_gap_with_spin_orbit_eV": null, "sizes_of_the_largest_moments_within_atomic_spheres_μB": {"Pt": 0.4}}, "ground_state": {"method": "r²SCAN", "program": "dft", "energy_above_hull_meV_per_atom": 59, "band_gap_eV": 0.0, "band_gap_with_spin_orbit_eV": 0.0, "magnetic_order": "ferromagnetic"}, "notes_on_the_results": {"notes": ["Both edges belong to the minority spin.", "The structure was relaxed as a metal's, since r²SCAN leaves it no gap.", "The remaining notes are on the crystal's structure and ground state.", "The crystal's relaxation began in space group Ibam with 28 atoms in the primitive cell, and ended within 0.03 Å of the higher symmetry of space group I4/mcm.", "The ground state's Fermi level lies about 0.2 eV below a gap of about 1.7 eV, with 4 holes between them for every 28 atoms.", "Spin–orbit coupling takes the ground state's largest spin moment from 0.32 to 0.20 μB."]}, "run_times": {"this_property": ["HSE06 single point with band energies, 3 runs (28 atoms, 45 k-points, spin-polarised): from 54 s (bands at 5 k-points) to 1.9 min (bands at 11 k-points) on 32 vCPUs (AMD EPYC), summing to 4.2 min.", "PBEsol+U single point, 6 runs (28 atoms, 2×2×2 k-mesh, spin-polarised): 10 to 17 s each on 4 vCPUs (AMD EPYC), summing to 85 s.", "PBEsol+U search for the lowest filling of the orbitals (28 atoms, 2×2×2 k-mesh, spin-polarised, light settings): 7.0 min on 4 vCPUs (AMD EPYC).", "Together these used 2.8 vCPU-hours."]}}